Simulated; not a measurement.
{"formula": "GaAs", "space_group": "F-43m", "property": "the elastic constants, and the bulk, shear and Young's moduli", "method": {"name": "small strains, starting from the crystal as relaxed in SCAN", "program": "VASP 6.6.1", "run_in": "SCAN", "as_run": ["VASP strained the relaxed crystal, in SCAN."], "in_general": "The cell is strained slightly along each independent direction, its atoms are relaxed, and the elastic constants are read from the stresses, in the ground state's own method and magnetic order. The moduli are Hill's means for a dense polycrystal at 0 K. They say how a perfect crystal gives at first, and nothing of when it yields or breaks. Our DFT code, VASP or ABINIT gives the forces and stresses, and our own scripts fit the constants to them. Outside our DFT code they also relax the atoms, and they correct VASP's stress for its cutoff."}, "notes": ["VASP strained the relaxed crystal, in SCAN."], "values": {"bulk_modulus_in_GPa": 72, "shear_modulus_in_GPa": 47, "Young's_modulus_in_GPa": 116}, "structure": {"cell": {"a": 5.661}, "sites": [["Ga", "4a", 0, 0, 0], ["As", "4c", 0.25, 0.25, 0.25]], "relaxed_in": "SCAN", "starting_structure": "a measured one from the Crystallography Open Database"}, "notes_on_the_results": {"notes": ["Elastic constants in GPa (atoms relaxed under strains of about 1%): C₁₁ = 117, C₁₂ = 50.3, C₄₄ = 59.4.", "A polycrystal, by Hill's mean: bulk modulus 72.4 GPa, shear modulus 47.1 GPa, Young's modulus 116 GPa, Poisson's ratio 0.23."]}, "run_times": {"this_calculation": ["The learned potential PET-OMat, finite-difference Hessian to precondition DFT's relaxation, 2 runs (2 atoms): 9 s each on 4 vCPUs (AMD EPYC).", "VASP, SCAN relaxation in a fixed cell for the elastic constants, 2 runs (2 atoms, 10×10×10 k-mesh, 3 steps): 3.4 to 3.8 min each on 16 vCPUs.", "Together these used 1.9 vCPU-hours."]}}